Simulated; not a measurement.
{"step": "Sc(cyclo[CCHCHCHCH])(Me-amd)(Cp)* → Sc(Me-amd)(Cp)* + cyclo[CCHCHCHCH]*", "abbreviations": {"Me-amd": "N,N'-dimethylacetamidinate, C4H9N2", "Cp": "cyclopentadienyl, C5H5"}, "face": "Al₃Sc(111)", "about": "Part of a network of reactions for the thermal atomic layer deposition of Al3Sc on itself. The slab was cut from the crystal at rev-vdW-DF2's lattice (a = 4.094 Å), and is 7.3 Å thick, with its lowest 50% of atoms held and Al and Sc outermost. In rev-vdW-DF2 it had the lowest surface energy of 9 endings of 5 low-index faces that aren't polar, each in its smallest cell, at chemical potentials midway between those of the film's equilibria with its two neighbouring solids. In rev-vdW-DF2's tests of this slab with Cl, CO and an adatom, a finer k-mesh than the energies' moved an energy of adsorption by up to 0.03 eV (2.3%), a wider cell (where the site was the same) by 0.04 eV (2.8%), and more held layers by 0.11 eV (7.6%), where the percentages are of those energies' mean size.", "method": "Plane-wave PAW DFT in our DFT code. rev-vdW-DF2 made the structures and vibrations, from starts that learned potentials proposed, and r²SCAN+rVV10, optB88-vdW and RPBE are single points on those structures. optB88-vdW is close kin to rev-vdW-DF2, so their agreement shows little, and RPBE has no dispersion, so it binds large fragments too weakly. A star marks what is adsorbed. Each fragment is alone in its cell on a clean face, where a film that grows is crowded and rough. Energies are electronic, with no zero-point energy unless they say so. The slab is Al84Sc28, with its lowest 56 atoms held, in a cell of 2.03 nm² by 27.5 Å, with a dipole correction. Its k-mesh is 2×2 shifted for structures and 2×2 shifted for energies, which are extrapolated from a Gaussian smearing of 0.2 eV. Each energy had a search for lower electronic states. rev-vdW-DF2's also tested for a magnet, and the other methods have spin only where it found one. Wavenumbers are with the slab held still, so by the reduced mass the stretch of a bond to one of its atoms is too low, by up to about half where that atom is much the lighter. Reactants and products are each at their lowest found, and apart, from runs that aren't among those timed here. Atoms count as bonded within 1.22 times the sum of their covalent radii plus 0.1 Å, and hollows of different stacking aren't told apart.", "search": "The learned potential PET-MAD began 32 scans, and refined the lowest, which it also tried at 24 other places. Another learned potential climbed from 32 copies of the lowest tops. DFT tried 4 of the lowest paths, and a lower one may exist. Moves between sites and conformers are taken to be faster than the step. One calculator jumped between all these structures, which is the likely cause of any warning on its trajectory's energy.", "known_errors": ["Against 15 barriers of small molecules on Ru, Rh, Ir and NiAl, derived from measurements (three are those of functionals that match molecular beams, one of them RPBE), the mean absolute error was 0.41 eV (46% of the mean size) in rev-vdW-DF2, 0.50 (55%) in r²SCAN+rVV10, 0.35 (39%) in optB88-vdW and 0.16 (18%) in RPBE. On average rev-vdW-DF2 put the 7 from the gas 0.56 eV (77%) too low, the 5 splittings on the surface 0.29 eV (31%) too low and the 3 recombinations 0.28 eV (22%) too high. In rev-vdW-DF2, 29 differences between them of over 0.2 eV (0.87 on average) were 58% off, and 86% had the right sign. So rev-vdW-DF2 missed our pass mark (0.2 eV and 25%, with differences under 50% off and 85% right in sign). RPBE met it. Trends between faces are barely tested. No measured case had a halogen, a precursor or a large ligand, or was on Mo or a silicide.", "In all 26 whole reactions that were checked against tabulated enthalpies (of metal halides, carbonyls and RuO₄), all four methods put the way from the gaseous precursor to the film too far uphill, by a mean 1.6 to 1.9 eV a molecule (47% to 57% of the mean size). Their spread doesn't show this error, and how it's shared among the steps is unknown.", "A random 162 steps were searched again on PET-MAD alone, about three times as hard and from another seed. In rev-vdW-DF2 its top was over 0.1 eV lower (about 14% of a typical barrier) in 24, and that much higher in 11. Only 10 of the lower ones were converged saddles that lead to the products, and those were at most 0.5 eV lower.", "As a test of the program alone, VASP made r²SCAN+rVV10 single points on the same structures for 1099 steps of smaller fragments without spin. Its barriers differed from our DFT code's by a mean 0.004 eV (0.6% of their mean size), and by at most 0.03."], "outcome": "The top is a saddle that was converged on DFT's forces, with a negative curvature along its mode. DFT relaxations from its two sides gave the structures before and after it. Those could stop at 0.05 eV/Å, so either may be a shelf and no true minimum.", "top_above_the_reactants_eV": {"rev-vdW-DF2": 0.51, "r²SCAN+rVV10": 0.52, "optB88-vdW": 0.53, "RPBE": 0.48, "range": "0.05 eV, 10% of their mean size (0.02 eV without RPBE)"}, "reaction_energy_eV": {"rev-vdW-DF2": 0.09, "r²SCAN+rVV10": 0.1, "optB88-vdW": 0.11, "RPBE": -0.08, "range": "0.19 eV, of values near zero (0.02 eV without RPBE)", "signs": "differ, but only by RPBE's"}, "rates": {"about": "By transition-state theory, at kT/h over the highest in free energy of the top and the two sides, with no tunnelling, diffusion or count of equivalent paths. Where two fragments meet, a constant is per site, and is to be multiplied by both coverages. The adsorbate's atoms vibrate harmonically on a rigid slab, with imaginary modes and those under 50 cm⁻¹ raised to that, which understates the entropy of what is loosely bound.", "°C": [200, 300, 400], "forward": {"rev-vdW-DF2_zero_point_change_to_the_top_eV": -0.01, "rev-vdW-DF2_prefactor_over_the_top_at_300_°C_per_s": "1.4e+12", "log10_rate_constant_per_s": {"rev-vdW-DF2": [6.8, 7.8, 8.4], "r²SCAN+rVV10": [6.8, 7.7, 8.4], "optB88-vdW": [6.7, 7.6, 8.3], "RPBE": [7.1, 8.0, 8.6], "range": [0.4, 0.4, 0.3], "range_without_RPBE": [0.1, 0.2, 0.1]}}, "backward": {"rev-vdW-DF2_zero_point_change_to_the_top_eV": 0.02, "rev-vdW-DF2_prefactor_over_the_top_at_300_°C_per_s": "5.1e+11", "log10_rate_constant_per_s": {"rev-vdW-DF2": [7.0, 7.8, 8.4], "r²SCAN+rVV10": [7.1, 7.9, 8.5], "optB88-vdW": [7.1, 7.9, 8.5], "RPBE": [5.5, 6.6, 7.3], "range": [1.6, 1.3, 1.2], "range_without_RPBE": [0.1, 0.1, 0.1]}}}, "in_rev-vdW-DF2": {"apart": {"Sc(cyclo[CCHCHCHCH])(Me-amd)(Cp)*": "Sc to 2 Al and 1 Sc; N to 1 Sc; C to 1 Al and 1 Sc; C to 1 Sc (×4)", "Sc(Me-amd)(Cp)*": "Sc to 3 Al and 1 Sc; N to 1 Sc", "cyclo[CCHCHCHCH]*": "C to 1 Al and 1 Sc; C to 1 Sc (×4)"}, "along_the_path": {"before": {"eV_against_the_top_on_the_structures_mesh": -0.51, "parting_Sc1–C27_Å": 2.41, "bonded": "Sc to 2 Al and 1 Sc; N to 1 Sc; C to 1 Al and 1 Sc; C to 1 Sc (×4)"}, "top": {"eV_against_the_top_on_the_structures_mesh": 0.0, "parting_Sc1–C27_Å": 3.38, "bonded": "Sc to 1 Al and 1 Sc; N to 1 Sc; C to 1 Al and 1 Sc; C to 1 Sc (×4)"}, "after": {"eV_against_the_top_on_the_structures_mesh": -0.4, "parting_Sc1–C27_Å": 4.83, "bonded": "Sc to 3 Al and 1 Sc; N to 1 Sc; C to 1 Al and 1 Sc; C to 1 Sc (×4)"}}, "at_the_top": {"bonds_to_the_slab_Å": {"Sc1–Al(s)": [2.85], "Sc1–Sc(s)": [3.32], "N6–Sc(s)": [2.44], "C27–Al(s)": [2.03], "C27–Sc(s)": [2.43], "C28–Sc(s)": [2.5], "C30–Sc(s)": [2.58], "C32–Sc(s)": [2.55], "C34–Sc(s)": [2.46]}, "own_bonds_Å": {"Sc1–N6": 2.22, "C2–N6": 1.46, "Sc1–C7": 2.6, "N6–C7": 1.37, "C7–C8": 1.5, "Sc1–N12": 2.19, "C7–N12": 1.33, "N12–C13": 1.45, "Sc1–C17": 2.48, "Sc1–C19": 2.47, "C17–C19": 1.42, "Sc1–C21": 2.48, "C19–C21": 1.42, "Sc1–C23": 2.48, "C21–C23": 1.42, "Sc1–C25": 2.48, "C17–C25": 1.42, "C23–C25": 1.42, "C27–C28": 1.45, "C28–C30": 1.42, "C30–C32": 1.41, "C27–C34": 1.45, "C32–C34": 1.43}, "bader_charge_e": -1.12, "bader_charges_e": {"Sc1": 1.67, "C2": 0.32, "N6": -1.23, "C7": 0.89, "C8": 0.01, "N12": -1.22, "C13": 0.33, "C17": -0.14, "C19": -0.16, "C21": -0.15, "C23": -0.17, "C25": -0.16, "C27": -0.8, "C28": -0.22, "C30": -0.13, "C32": -0.15, "C34": -0.26}, "work_function_eV": {"clean": 4.43, "with_it": 3.65}, "d_band_centre_of_the_bonded_atoms_when_clean_eV": 1.96, "largest_move_of_a_slab_atom_Å": 0.28, "wavenumbers_cm-1": "47i 40 42 60 70 79 83 102 108 132 149 152 163 172 207 214 224 228 230 255 265 278 288 302 324 328 352 382 507 540 563 587 603 605 628 761 765 770 773 779 782 807 821 830 834 857 863 870 876 930 987 991 1004 1009 1011 1029 1043 1050 1055 1075 1087 1095 1108 1120 1129 1132 1164 1249 1261 1305 1331 1347 1355 1356 1365 1379 1397 1397 1403 1421 1425 1428 1430 1432 1438 1446 1476 2876 2889 2924 2936 2941 3008 3010 3027 3038 3038 3048 3112 3116 3116 3126 3130 3140 3146", "structure_Å": "Sc1 0.00 0.00 2.59; C2 1.99 2.67 3.03; H3 1.95 2.67 4.14; H4 2.86 2.08 2.72; H5 2.15 3.71 2.69; N6 0.79 2.07 2.46; C7 -0.42 2.56 2.87; C8 -0.58 3.85 3.60; H9 -1.57 4.28 3.43; H10 0.18 4.58 3.29; H11 -0.47 3.67 4.69; N12 -1.41 1.68 2.66; C13 -2.75 1.98 3.14; H14 -3.39 1.11 2.95; H15 -2.75 2.19 4.22; H16 -3.19 2.84 2.61; C17 -1.02 -0.44 4.81; H18 -1.85 0.17 5.15; C19 0.36 -0.16 5.03; H20 0.77 0.69 5.57; C21 1.11 -1.21 4.44; H22 2.19 -1.29 4.43; C23 0.20 -2.13 3.85; H24 0.45 -3.05 3.33; C25 -1.12 -1.64 4.08; H26 -2.04 -2.12 3.74; C27 3.20 -0.60 1.69; C28 4.53 -0.20 2.09; H29 4.88 0.84 2.16; C30 5.26 -1.32 2.57; H31 6.27 -1.30 2.96; C32 4.41 -2.45 2.51; H33 4.65 -3.45 2.86; C34 3.16 -2.01 1.98; H35 2.25 -2.62 2.02; Sc(s) 0.26 2.14 0.07; Al(s) -0.23 -0.76 -0.15; Sc(s) 4.68 -1.68 0.09; Al(s) 2.38 0.25 0.04"}}, "notes": ["Whatever has over nine atoms other than H is in a wider cell than the rest. Each energy is taken against its own cell's clean slab."], "doubts": ["Some of these results are doubtful; see the notes after them."], "notes_on_the_results": {"doubts": ["Sc(cyclo[CCHCHCHCH])(Me-amd)(Cp)* has a ring that lies on the slab, and holds its Sc by only one carbon, so it's well on the way to splitting."]}, "run_times": ["a search for a fragment's poses with the learned potential PET-MAD (147 atoms): 1,892 s on 16 vCPUs (AMD EPYC).", "a search for a step's saddles with the learned potential PET-MAD (147 atoms): 2,729 s on 16 vCPUs (AMD EPYC).", "rev-vdW-DF2 search for a saddle and its ends in our DFT code, with the learned potential PET-MAD choosing the steps, 2 runs (147 atoms): 2,048 to 5,020 s each on 16 vCPUs (Intel Xeon).", "rev-vdW-DF2 relaxation of a slab in our DFT code (112 atoms): 53 s on 16 vCPUs (AMD EPYC).", "rev-vdW-DF2 single point on a slab in our DFT code, with a search for lower electronic states, 3 runs (112 to 147 atoms): 47 to 405 s each on 16 vCPUs (AMD EPYC, Intel Xeon).", "r²SCAN+rVV10 single point on a slab in our DFT code, with a search for lower electronic states, 2 runs (112 to 147 atoms): 153 to 388 s each on 16 vCPUs (AMD EPYC, Intel Xeon).", "optB88-vdW single point on a slab in our DFT code, with a search for lower electronic states, 2 runs (112 to 147 atoms): 37 to 134 s each on 16 vCPUs (AMD EPYC, Intel Xeon).", "RPBE single point on a slab in our DFT code, with a search for lower electronic states, 2 runs (112 to 147 atoms): 37 to 46 s each on 16 vCPUs (AMD EPYC).", "searches for saddles and their ends with a learned potential, and not DFT (147 atoms): 28 s on one shared H100.", "rev-vdW-DF2 force constants of an adsorbate by finite differences in our DFT code, 6 runs (147 atoms): 680 to 2,851 s each on 16 vCPUs (AMD EPYC, Intel Xeon)."]}